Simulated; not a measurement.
{"title": "A matched pair for the selective deposition of La₂O₃: LaCp₃, with aniline as the inhibitor, on TiN(100) and on HfO₂", "precursor": "LaCp₃ [tris(cyclopentadienyl)lanthanum]", "inhibitor": "aniline", "co-reactant": "H₂O [water]", "series": ["Selective deposition: each precursor, after aniline, on two surfaces. The first is bare TiN(100), and the second is amorphous HfO₂ with 6.7 OH per nm²"], "method": "Plane-wave PAW DFT, on periodic slabs. Learned potentials quenched any glass and proposed the poses and paths, and r²SCAN+rVV10 refined the lowest, so it gives the structures, bond lengths and charges. The other functionals' energies are single points on those structures, with hybrids only where the slab has a gap. A lower pose or path may exist, and only a few sorts of first reaction were searched. On a layer those were up to three sorts at what is left of the surface, and one attack on the inhibitor.", "known_errors": "Such calculations failed our test of whether they predict a measured selectivity. A kinetic rule, which we fixed beforehand, turned their energies into a call of growth on one surface, on the other, or with no selectivity. It was right for 22 of 50 published cases (44%), where always saying “no selectivity” is right for 25. Of the 25 selective cases it got 6 and had 3 backwards, and it called 9 of the other 25 selective. Where all the functionals agreed it was right for 19 of 38. On 24 further cases it got 11, as does that same guess. This tests the slabs, the energies and that rule together, and says nothing of any one energy's accuracy. The simpler comparisons of rates that are given here weren't tested themselves, and neither they nor the methods' agreement should be read as a forecast of whether or where a film grows. Each surface is one small, ideal patch, which is taken to stay as it is. A rate is that of the most reactive site that was found, however scarce, so a face with few such sites can seem as reactive as one with many. Steps, grain boundaries, dirt, later reactions, the precursor's decomposition in the gas and the growth of nuclei are left out, so a ratio of first steps' rates isn't a film's selectivity. This method's transition states missed our check against measurements: r²SCAN+rVV10 put 18 of 19, mostly of small molecules on silicon and metals, lower against the gas than experiments do, and was off by 0.38 eV on average (76% of their mean size, or 3.7 decades in a rate at 250 °C), and rev-vdW-DF2 by 0.30 eV (59%). A second check judged r²SCAN+rVV10's mean errors by pass marks that we fixed beforehand. Its measurements are mostly of small molecules, and its desorptions mostly of weakly bound ones, near 200 K. The 55 free-energy barriers to desorption from metals were 22% off, mostly too high, which passes, but is no better than guessing one value for all (rev-vdW-DF2 was 30% off, mostly too low, and misses). Without Au and Ag r²SCAN+rVV10's error is 32%, which would miss. The 31 on bare oxides and graphite were 18% off, which passes (rev-vdW-DF2 was 29% off, and misses). The 20 prefactors of desorption were 1.5 decades off, mostly too high, which only just passes, but is no better than guessing one value for all. The 16 free-energy barriers to a first reaction on metals were 26% off, mostly too low, which misses (rev-vdW-DF2 was 26% off, mostly too low, and misses). The 14 free-energy barriers to a layer's decomposition on metals were 51% off, mostly too high, which misses, and is no better than guessing one value for all (rev-vdW-DF2 was 50% off, and misses). The worst was four times too high, in a perfect layer that left its fragments no free site, and 3 more layers gave no value. The 10 chances that a precursor reacts at a collision were 4.2 decades off, too high in 8, which misses, and is no better than guessing one value for all (rev-vdW-DF2 was 4.0 decades off, too high in 8, and misses). About half of those references are our estimates from the dose that saturates a face, whereas the calculation is for its best site. The 12 chances that H₂ or CH₄ reacts at a collision with a metal were 1.6 decades off, too high in 12, which passes (rev-vdW-DF2 was 1.0 decades off, too high in 10, and passes). The 43 full layers' densities were 27% off, which misses. On metals the outcome was right for 42 of 43 molecules that react on heating, and 18 of 27 that leave whole, which misses. Another 5 of its slowest cases hadn't ended. No rate was checked for a precursor of Mo, Ru or Hf, on a native oxide, or for any precursor on a layer. ", "definitions": "Energies are electronic ones, in eV, with no zero-point term. A binding energy, a top and a reaction energy count from the surface and the molecule apart, and are negative where they lie lower. A reaction's top is its highest saddle, or what stands in for one, and its products may lie higher still. Its barrier is that top above the whole molecule's bound state, as it's given. No barrier was searched between that state and the gas or a path's start, so the desorption barrier is taken as the binding's size. A reaction's values are those of the site where its path was followed, and its product may lie lower at another. A table of the fastest reaction's rates takes each method's own fastest at each temperature. But on a layer each reaction's way in from the gas was followed too, and gives the top where it's the harder step. A layer's loss counts from the intact layer, with any co-reactant apart. It's that of one of the better-held molecules, so a weaker one may go sooner, and the last ones later. A method that has no value for it is given r²SCAN+rVV10's in the fates. Those and the uptakes are a freshly dosed layer's, before any co-reactant. A star marks what is bound to the surface, and ·H a molecule or ligand that has taken up a hydrogen.", "rates": {"about": "Rates are by transition-state theory, from each named method's energies on r²SCAN+rVV10's structures, with a value for each temperature. The spread is the range of the methods' logarithms. rev-vdW-DF2 and optB88-vdW are close kin, so their agreement shows little. Gases are ideal, with their translation, rigid rotation, symmetry number and spin. Calculated vibrations are r²SCAN+rVV10's harmonic ones, of the whole molecule and of the surface's light atoms that it engages. A small imaginary one counts as real, and any under 50 cm⁻¹ is raised to that. Estimated vibrations come from a rule of ours, which turns a gas's rigid motions into soft vibrations and is fitted to calculated ones, so their prefactors are only typical ones. On 919 calculated states, most of them outside that fit, it misses the free energy's thermal part by 12% on average (about 13-fold in a rate at 280 °C), and by far more with bulky ligands, so it's shifted to match a like calculated state where there is one. For a bulky precursor that is bonded or reacting on an insulator's layer, that shift instead comes from fits of ours to how tightly its structure is held, made on about 4,000 calculated states. With each face left out in turn, they miss those states' thermal part by 5% on average (about threefold in a rate at 250 °C). They're less sure in the most crowded states, and at a top that is no saddle. On a conductor's layer the same fits are used, and are less sure, since they were made on insulators. They're corrected there by half of their mean miss on the clean face, for that precursor or else for others. Every site is taken to cover 0.2 nm², to match the calculated one, to ignore its neighbours and to trap each molecule that strikes it while it's empty. Desorption follows from that by detailed balance. “At once” marks a constant over kT/h, about 10¹³ s⁻¹, where this theory fails and no spread is given. A reaction's rate is how fast an unreacted site is converted for good, if that were its only reaction. A product can fall back until its by-product leaves, or until a further step uses it up, which is assumed to take a second. Only the time that a site spends unreacted is counted, so a rate can exceed that step's. A layer's group that leaves as a molecule counts as lost only once it's in the gas. An H atom that splits off an arriving molecule on a metal is assumed not to return. The rate includes the wait for a molecule, so it can't exceed the collisions, and methods that all reach that limit may still differ on the barrier. Tunnelling, other conformers and a weakly bound molecule's free gliding are left out, so the spread isn't the whole error. These are single steps on an ideal face, and not rates of growth.", "celsius": [150, 250, 350], "pressures_Pa": {"precursor": 10, "inhibitor": 100, "co-reactant": 100}}, "surfaces": {"TiN(100)": {"is": "bare TiN(100)", "work_function_eV": {"r²SCAN+rVV10": 2.79}}, "HfO₂": {"is": "amorphous HfO₂ with 6.7 OH per nm²", "note": "This is one patch of 1.2 nm² of one glass, whose sites differ from each other and from other patches'.", "slab's_band_edges_from_the_vacuum_eV": {"r²SCAN+rVV10": {"highest_filled": -5.69, "lowest_empty": -1.4}, "HSE06-D3(BJ)": {"highest_filled": -6.39, "lowest_empty": -1.07}}}}, "precursor_on_the_clean_surfaces": {"TiN(100)": {"cell": "1.16 nm², 104 atoms before the gas, 3×3 k-points and 510 eV", "whole_molecule": {"held_by": "1 bond between its La and the face's N", "shortest_distances_Å": {"its La to the face's N": 3.14}, "bader_charge_of_the_bound_molecule_e": -0.13, "binding_energy_eV": {"r²SCAN+rVV10": -1.31, "rev-vdW-DF2": -1.02}, "vibrations": "calculated", "desorption": {"log10_prefactor_per_second_at_250_C": 18.5, "log10_rate_constant_per_second": {"r²SCAN+rVV10": [4.1, 6.9, 8.7], "rev-vdW-DF2": [7.6, 9.7, 11.1], "optB88-vdW": [4.2, 7.0, 8.8], "spread": [2.8, 2.4]}}}, "fastest_reaction_by_r²SCAN+rVV10_at_250_C": {"equation": "LaCp₃ → C₁₅H₁₄La* + H*, by C–H scission, on the face's metal atoms", "doubts": ["Some of these results are doubtful; see the notes after them."], "sort": "scission of one of its C–H bonds on the face's metal atoms", "lengths_at_its_top_Å": {"C–H, parting": 1.46}, "bader_charge_of_the_gas's_atoms_at_its_end_e": -1.18, "reaction_energy_eV": {"r²SCAN+rVV10": -1.32, "rev-vdW-DF2": -0.83, "optB88-vdW": -1.23, "spread": "0.49 eV (37%)"}, "vibrations": "calculated", "log10_prefactor_per_second_at_250_C": 13.6, "notes_on_the_results": {"doubts": ["By r²SCAN+rVV10 at 250 °C its H could return within a second, so its rate holds only if that H is carried off."]}}, "other_reactions": [{"equation": "LaCp₃ → La(C₅H₅)₂* + C₅H₅*", "doubts": ["Some of these results are doubtful; see the notes after them."], "r²SCAN+rVV10": {"reaction_energy_eV": -1.05}, "notes_on_the_results": {"doubts": ["At 250 °C its product mostly falls back.", "On its path the molecule comes near its periodic image, so the values include that contact."]}}, {"equation": "LaCp₃ → C₁₅H₁₄La* + H*, by C–H scission, with the H going to the face's N", "r²SCAN+rVV10": {"reaction_energy_eV": -0.58}, "notes_on_the_results": {"doubts": ["At 250 °C its product mostly falls back."]}}]}, "HfO₂": {"cell": "1.19 nm², 105 atoms before the gas, 1×1 k-points and 540 eV", "whole_molecule": {"held_by": "1 bond between its La and the face's O", "shortest_distances_Å": {"its La to the face's O": 2.62}, "its_most_stretched_bond": "La–C, by 4%", "bader_charge_of_the_bound_molecule_e": -0.03, "binding_energy_eV": {"r²SCAN+rVV10": -1.62, "rev-vdW-DF2": -1.31, "optB88-vdW": -1.67, "HSE06-D3(BJ)": -1.85, "ωB97M-V": -1.75, "spread": "0.54 eV (33%)"}, "vibrations": "calculated", "desorption": {"log10_prefactor_per_second_at_250_C": 18.6, "log10_rate_constant_per_second": {"r²SCAN+rVV10": [0.6, 4.0, 6.4], "rev-vdW-DF2": [4.3, 7.0, 8.9], "optB88-vdW": [0.0, 6.0], "HSE06-D3(BJ)": [-2.1, 1.9, 4.6], "ωB97M-V": [-0.9, 2.8, 5.4]}}}, "fastest_reaction_by_r²SCAN+rVV10_at_250_C": {"equation": "O–H* + LaCp₃ → O–La(C₅H₅)₂* + CpH", "sort": "exchange of its C₅H₅ with the face's O–H", "lengths_at_its_top_Å": {"O–H, parting": 1.28, "H–C, forming": 1.39, "La–O, forming": 2.71}, "reaction_energy_with_the_by_product_in_the_gas_eV": {"r²SCAN+rVV10": -1.22, "rev-vdW-DF2": -1.11, "optB88-vdW": -1.42, "HSE06-D3(BJ)": -1.51, "ωB97M-V": -1.38, "spread": "0.40 eV (33%)"}, "desorption_barrier_of_the_by_product_eV": {"r²SCAN+rVV10": 0.53, "rev-vdW-DF2": 0.43, "optB88-vdW": 0.57, "HSE06-D3(BJ)": 0.53, "ωB97M-V": 0.56, "spread": "0.14 eV (26%)"}, "vibrations": "calculated", "log10_prefactor_per_second_at_250_C": 12.6}, "other_reactions": [{"equation": "LaCp₃ → La(C₅H₅)₂* + C₅H₅*", "doubts": ["Some of these results are doubtful; see the notes after them."], "r²SCAN+rVV10": {"reaction_energy_eV": -1.4}, "notes_on_the_results": {"doubts": ["At 250 °C its product mostly falls back.", "Its reaction energy is that of a lower form of the product, to which no way was calculated."]}}]}}, "inhibitor_on_the_clean_surfaces": {"TiN(100)": {"cell": "1.16 nm², 104 atoms before the gas, 3×3 k-points and 510 eV", "whole_molecule": {"held_by": "1 bond between its N and the face's Ti", "shortest_distances_Å": {"its N to the face's Ti": 2.37}, "bader_charge_of_the_bound_molecule_e": -0.05, "binding_energy_eV": {"r²SCAN+rVV10": -1.35, "rev-vdW-DF2": -1.16, "optB88-vdW": -1.31, "spread": "0.19 eV (14%)"}, "vibrations": "calculated", "desorption": {"log10_prefactor_per_second_at_250_C": 17.6, "log10_rate_constant_per_second": {"r²SCAN+rVV10": [2.8, 5.7, 7.6], "rev-vdW-DF2": [5.0, 7.5, 9.1], "optB88-vdW": [3.2, 6.0, 7.9], "spread": [2.2, 1.8]}}}, "fastest_reaction_by_r²SCAN+rVV10_at_250_C": {"equation": "aniline → NHPh* + H*, by N–H scission, with the H going to the face's N", "doubts": ["Some of these results are doubtful; see the notes after them."], "sort": "scission of its N–H bond at the face's N", "lengths_at_its_top_Å": {"N–H, parting": 1.37, "H–N, forming": 1.25}, "bader_charge_of_the_gas's_atoms_at_its_end_e": -0.31, "reaction_energy_eV": {"r²SCAN+rVV10": -0.71, "rev-vdW-DF2": -0.42, "optB88-vdW": -0.57, "spread": "0.29 eV (41%)"}, "vibrations": "calculated and estimated", "log10_prefactor_per_second_at_250_C": 12.7, "notes_on_the_results": {"doubts": ["By r²SCAN+rVV10 at 250 °C its H could return within a second, so its rate holds only if that H is carried off."]}}, "other_reactions": [{"equation": "aniline → C₆H₆N* + H*, by C–H scission, on the face's metal atoms", "doubts": ["Some of these results are doubtful; see the notes after them."], "r²SCAN+rVV10": {"reaction_energy_eV": -0.55}, "notes_on_the_results": {"doubts": ["Its reaction energy is that of a lower form of the product, to which no way was calculated."]}}, {"equation": "aniline → C₆H₆N* + H*, by C–H scission, with the H going to the face's N", "r²SCAN+rVV10": {"reaction_energy_eV": -0.03}, "notes_on_the_results": {"doubts": ["At 250 °C its product mostly falls back."]}}]}, "HfO₂": {"cell": "1.19 nm², 105 atoms before the gas, 1×1 k-points and 540 eV", "whole_molecule": {"held_by": "1 bond between its N and the face's Hf and 1 hydrogen bond between its H and the face's O", "shortest_distances_Å": {"its N to the face's Hf": 2.45, "its H to the face's O": 1.93}, "bader_charge_of_the_bound_molecule_e": 0.05, "binding_energy_eV": {"r²SCAN+rVV10": -1.4, "rev-vdW-DF2": -1.18, "optB88-vdW": -1.42, "HSE06-D3(BJ)": -1.54}, "vibrations": "calculated", "desorption": {"log10_prefactor_per_second_at_250_C": 18.3, "log10_rate_constant_per_second": {"r²SCAN+rVV10": [6.0, 8.0], "rev-vdW-DF2": [5.7, 8.1, 9.7], "optB88-vdW": [2.8, 5.8, 7.8], "HSE06-D3(BJ)": [1.4, 6.9], "ωB97M-V": [1.9, 7.2]}}}, "fastest_reaction_by_r²SCAN+rVV10_at_250_C": {"equation": "OH* + aniline → NHPh* + H₂O", "sort": "condensation of its N–H with the face's O–H group", "lengths_at_its_top_Å": {"N–H, parting": 1.44, "H–O, forming": 1.11, "Hf–N, forming": 2.28}, "reaction_energy_with_the_by_product_in_the_gas_eV": {"r²SCAN+rVV10": 0.28, "rev-vdW-DF2": 0.39, "optB88-vdW": 0.29, "HSE06-D3(BJ)": 0.1, "ωB97M-V": 0.25, "spread": "0.29 eV (104%)"}, "desorption_barrier_of_the_by_product_eV": {"r²SCAN+rVV10": 0.63, "rev-vdW-DF2": 0.58, "optB88-vdW": 0.65, "HSE06-D3(BJ)": 0.58, "ωB97M-V": 0.6, "spread": "0.07 eV (11%)"}, "vibrations": "calculated", "log10_prefactor_per_second_at_250_C": 13.2}, "other_reactions": [{"equation": "aniline → aniline*, which only swaps a proton with the face", "doubts": ["Some of these results are doubtful; see the notes after them."], "r²SCAN+rVV10": {"reaction_energy_eV": -1.37}, "notes_on_the_results": {"doubts": ["At 250 °C its product mostly falls back.", "Its saddle is very loose, or another motion's.", "Bonds other than its own changed too, and the energies include that.", "Its product is the whole molecule again, so its energy is no scission's, and its rate is only that of the swap."]}}]}}, "inhibitor_layers": {"TiN(100)": {"form": "a layer of C₆H₆N from aniline, held by N–Ti bonds (aniline → C₆H₆N* + ½ H₂)", "doubts": ["Some of these results are doubtful; see the notes after them."], "molecules_in_the_cell": 8, "height_Å": 6.5, "bonds_to_the_face": {"N–Ti": {"for_each_molecule": 1.0, "mean_Å": 1.97}}, "share_of_the_face_hidden_from_above": 0.92, "widest_opening_from_above_Å": 0.9, "widest_opening_with_one_missing_Å": 2.0, "energy_of_adding_the_first_eV": {"r²SCAN+rVV10": -1.27, "rev-vdW-DF2": -0.99, "optB88-vdW": -1.19, "spread": "0.28 eV (22%)"}, "loss_by_H₂O": {"equation": "C₆H₆N* + H₂O → aniline + OH*", "note": "In r²SCAN+rVV10 its top is crossed far faster than this, and the rate is set by the escape of what leaves.", "reaction_energy_with_the_by_product_adsorbed_eV": {"r²SCAN+rVV10": -1.43, "rev-vdW-DF2": -1.23}, "reaction_energy_with_the_by_product_in_the_gas_eV": {"r²SCAN+rVV10": 0.3, "rev-vdW-DF2": 0.34, "optB88-vdW": 0.52, "spread": "0.22 eV (73%)"}, "the_same_with_the_product_settled_to_a_lower_form_which_the_rates_do_not_use_eV": {"r²SCAN+rVV10": 0.02, "rev-vdW-DF2": 0.1, "optB88-vdW": 0.26, "spread": "0.24 eV"}, "vibrations": "calculated"}, "notes_on_the_results": {"doubts": ["The program warned of the cell with 4 molecules (density in vacuum).", "The program warned of the cell with 5 molecules (density in vacuum).", "The program warned of the cell with 6 molecules (density in vacuum).", "The program warned of the cell with 7 molecules (density in vacuum).", "The program warned of the cell with 8 molecules (density in vacuum).", "The program warned of the cell with 9 molecules (density in vacuum).", "The program warned of the layer with a hole (density in vacuum)."]}}, "HfO₂": {"form": "a layer of C₆H₆N from aniline, held by N–Hf bonds, in place of some of the face's OH (aniline + OH* → C₆H₆N* + H₂O)", "molecules_in_the_cell": 5, "molecules_per_nm2": 4.2, "height_Å": 4.2, "bonds_to_the_face": {"N–Hf": {"for_each_molecule": 1.6, "mean_Å": 2.26}}, "share_of_the_face_hidden_from_above": 0.95, "widest_opening_from_above_Å": 1.2, "widest_opening_with_one_missing_Å": 2.3, "face's_protons_left_in_the_cell": {"O–H": 3}, "energy_of_adding_the_first_eV": {"r²SCAN+rVV10": 0.23, "rev-vdW-DF2": 0.34, "optB88-vdW": 0.24, "HSE06-D3(BJ)": 0.04, "ωB97M-V": 0.19, "spread": "0.30 eV (130%)"}, "loss_by_heat": {"equation": "C₆H₆N* + H* → aniline", "doubts": ["Some of these results are doubtful; see the notes after them."], "reaction_energy_with_the_by_product_in_the_gas_eV": {"r²SCAN+rVV10": 1.11, "rev-vdW-DF2": 0.84, "optB88-vdW": 1.06, "HSE06-D3(BJ)": 1.26, "ωB97M-V": 1.13, "spread": "0.42 eV (38%)"}, "vibrations": "calculated and estimated", "log10_rate_per_molecule_per_second": {"r²SCAN+rVV10": [4.8, 6.9], "rev-vdW-DF2": [4.3, 6.7, 8.0], "optB88-vdW": [0.9, 4.2, 6.4], "HSE06-D3(BJ)": [0.2, 5.9], "ωB97M-V": [0.3, 3.7, 6.0]}, "notes_on_the_results": {"doubts": ["A stretch of its way has no located saddle, and a higher one may lie there.", "Its top has no imaginary vibration among the atoms that were moved, so it's very flat, or needs more of the face to move.", "The layer is crowded, in that its weakest molecule gains 0.5 eV less than a lone one in r²SCAN+rVV10. Any one molecule's loss can relieve that, so a fast loss may only thin the layer."]}}, "loss_by_H₂O": {"equation": "C₆H₆N* + H₂O → aniline + OH*", "doubts": ["Some of these results are doubtful; see the notes after them."], "reaction_energy_with_the_by_product_in_the_gas_eV": {"r²SCAN+rVV10": -0.2, "rev-vdW-DF2": -0.23, "optB88-vdW": -0.03, "HSE06-D3(BJ)": 0.04, "ωB97M-V": -0.04, "spread": "0.27 eV (135%)"}, "vibrations": "calculated", "notes_on_the_results": {"doubts": ["A stretch of its way has no located saddle, and a higher one may lie there.", "One of its bonds parts where no saddle was located, so its saddle is that of another stage.", "The layer is crowded, in that its weakest molecule gains 0.5 eV less than a lone one in r²SCAN+rVV10. Any one molecule's loss can relieve that, so a fast loss may only thin the layer."]}}, "notes_on_the_results": {"doubts": ["At 200 °C, with the inhibitor at 100 Pa and what it gives off at 0.1 Pa, this layer's free energy is about 1.2 eV a cell above that of the clean face, by r²SCAN+rVV10 and a lone molecule's thermal terms. So it would fill only with more of the inhibitor, or less of that gas."]}}}, "precursor_on_a_full_layer": {"TiN(100)": {"cell": "1.78 nm², with 264 atoms in the slab and its layer, 2×2 k-points and a cutoff of 510 eV", "not_searched": ["The clean face's reaction LaCp₃ → C₁₅H₁₄La* + H*, by C–H scission, with the H going to the face's N wasn't searched here."], "whole_molecule": {"held_by": "no bond or hydrogen bond, going by distances", "shortest_distances_Å": {"its La to an inhibitor's H": 2.83}, "height_of_its_La_above_the_undisturbed_layer's_highest_heavy_atom_Å": 3.2, "bader_charge_of_the_bound_molecule_e": 0.0, "binding_energy_eV": {"r²SCAN+rVV10": -0.82, "rev-vdW-DF2": -0.7, "optB88-vdW": -0.99, "spread": "0.29 eV (35%)"}, "vibrations": "estimated", "desorption": {"log10_prefactor_per_second_at_250_C": 17.6, "log10_rate_constant_per_second": {"r²SCAN+rVV10": [9.1, 10.7, 11.8], "rev-vdW-DF2": [10.6, 11.9, 12.8], "optB88-vdW": [7.1, 9.1, 10.4], "spread": [2.8, 2.4]}}}, "other_reactions": [{"equation": "LaCp₃ → C₁₅H₁₄La* + H*, by C–H scission, with the H going to an inhibitor's N", "r²SCAN+rVV10": {"reaction_energy_eV": 2.08}, "notes_on_the_results": {"doubts": ["At 250 °C its product mostly falls back."]}}]}, "HfO₂": {"note": "These take the layer as given, though r²SCAN+rVV10 doesn't show it to stay at 150 or 250 or 350 °C.", "cell": "1.19 nm², with 160 atoms in the slab and its layer, 1×1 k-points and a cutoff of 540 eV", "not_searched": ["The clean face's reaction LaCp₃ → La(C₅H₅)₂* + C₅H₅* wasn't searched here."], "whole_molecule": {"held_by": "no bond or hydrogen bond, going by distances", "shortest_distances_Å": {"its La to an inhibitor's C": 3.22}, "height_of_its_La_above_the_undisturbed_layer's_highest_heavy_atom_Å": 0.6, "bader_charge_of_the_bound_molecule_e": -0.03, "binding_energy_eV": {"r²SCAN+rVV10": -0.95, "rev-vdW-DF2": -0.76, "optB88-vdW": -1.13, "HSE06-D3(BJ)": -0.93, "ωB97M-V": -1.14, "spread": "0.38 eV (40%)"}, "vibrations": "estimated", "desorption": {"log10_prefactor_per_second_at_250_C": 17.6, "log10_rate_constant_per_second": {"r²SCAN+rVV10": [7.6, 9.5, 10.8], "rev-vdW-DF2": [9.8, 11.3, 12.3], "optB88-vdW": [5.4, 7.8, 9.3], "HSE06-D3(BJ)": [7.8, 9.7, 10.9], "ωB97M-V": [5.2, 7.6, 9.2], "spread": [4.6, 3.7]}}}, "other_reactions": [{"equation": "O–H* + LaCp₃ → O–La(C₅H₅)₂* + CpH", "doubts": ["Some of these results are doubtful; see the notes after them."], "r²SCAN+rVV10": {"reaction_energy_with_the_by_product_in_the_gas_eV": 1.65}, "notes_on_the_results": {"doubts": ["Its saddle wasn't followed down to the reactants and the products.", "The search drew one of the face's own O atoms 3.0 Å up, and the energies include that. No barrier to that was calculated.", "The search drew one of the face's own O atoms 2.9 Å up in the products, and the energies include that. No barrier to that was calculated.", "Other bonds changed too, or an inhibitor was pushed up, and the energies include that."]}}]}}, "precursor_on_a_layer_with_one_molecule_missing": {"TiN(100)": {"cell": "1.78 nm², with 251 atoms in the slab and its layer, 2×2 k-points and a cutoff of 510 eV", "not_searched": ["The clean face's reaction LaCp₃ → C₁₅H₁₄La* + H*, by C–H scission, with the H going to the face's N wasn't searched here."], "whole_molecule": {"held_by": "no bond or hydrogen bond, going by distances", "shortest_distances_Å": {"its La to an inhibitor's C": 3.46}, "height_of_its_La_above_the_undisturbed_layer's_highest_heavy_atom_Å": 1.9, "bader_charge_of_the_bound_molecule_e": -0.03, "binding_energy_eV": {"r²SCAN+rVV10": -0.96, "rev-vdW-DF2": -0.85, "optB88-vdW": -1.21, "spread": "0.36 eV (38%)"}, "vibrations": "estimated", "desorption": {"log10_prefactor_per_second_at_250_C": 17.6, "log10_rate_constant_per_second": {"r²SCAN+rVV10": [7.4, 9.4, 10.7], "rev-vdW-DF2": [8.7, 10.4, 11.6], "optB88-vdW": [7.0, 8.6]}}}, "fastest_reaction_by_r²SCAN+rVV10_at_250_C": {"equation": "LaCp₃ → C₁₅H₁₄La* + H*, by C–H scission, with the H going to an inhibitor's N", "doubts": ["Some of these results are doubtful; see the notes after them."], "sort": "scission of one of its C–H bonds at an inhibitor's N", "lengths_at_its_top_Å": {"C–H, parting": 1.43}, "reaction_energy_eV": {"r²SCAN+rVV10": 0.0, "rev-vdW-DF2": 0.22, "optB88-vdW": -0.19, "spread": "0.41 eV"}, "vibrations": "estimated", "log10_prefactor_per_second_at_250_C": 10.6, "notes_on_the_results": {"doubts": ["By r²SCAN+rVV10 at 250 °C its product mostly falls back, so its rate rests on the assumed further step, and would be higher if that is quicker."]}}}, "HfO₂": {"note": "These take the layer as given, though r²SCAN+rVV10 doesn't show it to stay at 150 or 250 or 350 °C.", "cell": "1.19 nm², with 149 atoms in the slab and its layer, 1×1 k-points and a cutoff of 540 eV", "not_searched": ["The clean face's reaction LaCp₃ → La(C₅H₅)₂* + C₅H₅* wasn't searched here."], "whole_molecule": {"held_by": "bonding of its La to an inhibitor's C", "shortest_distances_Å": {"its La to an inhibitor's C": 3.06}, "height_of_its_La_above_the_undisturbed_layer's_highest_heavy_atom_Å": 0.4, "bader_charge_of_the_bound_molecule_e": -0.01, "binding_energy_eV": {"r²SCAN+rVV10": -1.16, "rev-vdW-DF2": -0.94, "optB88-vdW": -1.34, "HSE06-D3(BJ)": -1.15, "ωB97M-V": -1.38, "spread": "0.44 eV (38%)"}, "vibrations": "estimated", "desorption": {"log10_prefactor_per_second_at_250_C": 19.2, "log10_rate_constant_per_second": {"r²SCAN+rVV10": [6.7, 9.1, 10.7], "rev-vdW-DF2": [9.4, 11.3, 12.5], "optB88-vdW": [7.4, 9.3], "HSE06-D3(BJ)": [6.9, 9.2, 10.8], "ωB97M-V": [4.1, 7.0, 8.9]}}}, "fastest_reaction_by_r²SCAN+rVV10_at_250_C": {"equation": "[C₆H₅N]H* + LaCp₃ → [C₆H₅N]La(C₅H₅)₂* + CpH, where the inhibitor's group is in square brackets", "doubts": ["Some of these results are doubtful; see the notes after them."], "sort": "an attack at the inhibitor's own N–H", "lengths_at_its_top_Å": {"H–C, forming": 1.2, "La–N, forming": 2.75}, "reaction_energy_with_the_by_product_in_the_gas_eV": {"r²SCAN+rVV10": 0.36, "rev-vdW-DF2": 0.4, "optB88-vdW": 0.05, "HSE06-D3(BJ)": 0.34, "ωB97M-V": 0.18, "spread": "0.35 eV (97%)"}, "desorption_barrier_of_the_by_product_eV": "The products lie under 0.1 eV higher apart than where the path ended, which may be a strained state.", "vibrations": "calculated and estimated", "log10_prefactor_per_second_at_250_C": 12.6, "notes_on_the_results": {"doubts": ["Other bonds changed too, or an inhibitor was pushed up, and the energies include that."]}}, "other_reactions": [{"equation": "O–H* + LaCp₃ → O–La(C₅H₅)₂* + CpH", "doubts": ["Some of these results are doubtful; see the notes after them."], "r²SCAN+rVV10": {"reaction_energy_with_the_by_product_in_the_gas_eV": 0.42}, "notes_on_the_results": {"doubts": ["Its saddle wasn't followed down to the reactants and the products.", "The search drew one of the face's own O atoms 2.2 Å up, and the energies include that. No barrier to that was calculated.", "The search drew one of the face's own O atoms 2.3 Å up in the products, and the energies include that. No barrier to that was calculated.", "Other bonds changed too, or an inhibitor was pushed up, and the energies include that."]}}]}}, "comparison": {"about": "These are calculated steps on ideal slabs, and no forecast of whether or where a film grows, even where the methods agree. A rule that we built on such steps called 22 of 50 published cases of selective deposition rightly (44%), where always saying “no selectivity” gets 25. What follows comes from the same states as the rates above. The precursor's uptake is how often an empty site gains it for at least a second. Where the bound molecule stays that long, every collision is assumed to count, less any that a calculated saddle before that state turns back. Otherwise it's the collisions times the chance of its likeliest reaction that leaves its central atom there. It has a range where a product can fall back or carry that atom off, or where the whole molecule, if it ignored its neighbours, would fill most sites but leaves within a second, as the further step that uses that state up takes a second or no time. Where r²SCAN+rVV10 has a by-product leave within that second, its calculated exit is the further step, and gives no range. By our own criterion the inhibitor stays where a lone molecule takes the layer's form within 100 s at 100 Pa, and then can't return to the gas within a second. A form that loses an H to a metal, or an acidic one to a bare metallic nitride's N or a metal's adsorbed O (whose hop to the metal is assumed), stays instead unless it's over 0.2 eV uphill in free energy, with that H adsorbed or gone as H₂ at 0.1 Pa, and always where we lack the H's energy. The layer is then taken to be complete, unless heat removes one of its molecules, or takes one over the top of a scission on a metal (other than a β hydrogen's), within a second, which may only thin it, and the precursor then has no rate. Nor has it where a form that wouldn't last crosses such a top, or loses one of two fragments other than H, sooner than it returns to the gas. Otherwise, where no form stays the surface is taken to be clean, though a few molecules may still break there, and where only another form does, whose layer wasn't calculated, the precursor has no rate. A layer is full by our own cut-off on what a further molecule gains, and a missing molecule's site is as it was before the inhibitor came. Further bonds, cross-links and reactions of a molecule's leftover ligands are left out, and only a few sorts of loss were searched. A form that has given off a by-product is assumed not to return, though on a hydroxylated oxide it might, by taking a neighbouring OH's proton.", "the_inhibitor's_fate": {"TiN(100)": {"note": "These leave out its decomposition, which has no calculated rate.", "r²SCAN+rVV10": ["stays unless it decomposes", "stays unless it decomposes", "stays unless it decomposes"], "rev-vdW-DF2": ["stays unless it decomposes", "stays unless it decomposes", "stays unless it decomposes"], "optB88-vdW": ["stays unless it decomposes", "stays unless it decomposes", "stays unless it decomposes"]}, "HfO₂": {"r²SCAN+rVV10": ["thins or decomposes", "thins or decomposes", "thins or decomposes"], "rev-vdW-DF2": ["thins or decomposes", "thins or decomposes", "thins or decomposes"], "optB88-vdW": ["thins or decomposes", "thins or decomposes", "thins or decomposes"], "HSE06-D3(BJ)": ["thins or decomposes", "thins or decomposes", "thins or decomposes"], "ωB97M-V": ["reacts too slowly to stay", "thins or decomposes", "thins or decomposes"]}}, "log10_of_the_precursor's_uptake_on_TiN(100)_over_that_on_HfO₂": {"without the inhibitor": {"r²SCAN+rVV10": ["-2.3 to 0.0", "-2.8 to 0.0", "-3.1 to 0.0"], "rev-vdW-DF2": ["-6.3 to 0.0", "-6.0 to -0.1", "-5.8 to -0.5"], "optB88-vdW": ["-2.8 to 0.0", "-3.2 to 0.0", "-3.4 to 0.0"], "spread": [4.0, 3.2, 2.7]}}, "at_250_C": {"without the inhibitor": "By r²SCAN+rVV10, on TiN(100) the precursor is taken up by reacting (LaCp₃ → C₁₅H₁₄La* + H*, by C–H scission, on the face's metal atoms), at about 10^1 s⁻¹, or at about 10^4 s⁻¹ if the product of another path (LaCp₃ → La(C₅H₅)₂* + C₅H₅*), which can fall back, is used up at once. On TiN(100) that holds only if the H that it loses doesn't return. On HfO₂ the precursor is taken up by reacting (O–H* + LaCp₃ → O–La(C₅H₅)₂* + CpH), at about 10^4 s⁻¹. Its calculated uptake is left undecided between the two by all 3 methods. It's over 1 s⁻¹ on both by r²SCAN+rVV10 and optB88-vdW."}}, "run_times": {"about": "Measured hours of all the calculations that this pair draws on, most of which other records share. A card is a GPU.", "programs": ["dft", "dft", "PET-MAD-S 1.6.0", "simple-dftd3 1.7"], "r²SCAN+rVV10": {"core_hours": 2302.94}, "rev-vdW-DF2": {"core_hours": 195.39}, "optB88-vdW": {"core_hours": 281.32}, "HSE06-D3(BJ)": {"core_hours": 126.16, "card_hours": 0.15}, "ωB97M-V": {"core_hours": 448.3, "card_hours": 0.31}, "searches, and other runs": {"core_hours": 985.76, "card_hours": 0.33}}}